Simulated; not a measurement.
{"formula": "TlLa2NpO8", "space_group": "P2/m", "property": "spin–orbit splittings at the band edges", "method": {"name": "r²SCAN with spin–orbit coupling", "program": "dft", "known_error": "In our tests on 11 semiconductors with no atom heavier than tellurium, r²SCAN's split-off energies were typically 5% under the measured ones (in Carrier and Wei, arXiv:cond-mat/0403409), while its gaps are usually too narrow, and its spin splittings have had only one test against measurement (Sakano et al., arXiv:1205.3005)."}, "notes": ["The bands, and so the gap, were made self-consistent with spin–orbit coupling, with no atom moved.", "The crystal has an inversion, which with time reversal keeps every level twofold, so no band's spins are split.", "Coordinates of k are in the reciprocal axes of the conventional cell.", "The remaining notes are on the crystal's structure and ground state.", "Where empty 5f levels set the gap, that in r²SCAN can be far narrower than a hybrid functional's, and we haven't tested it against measurement.", "With spin–orbit coupling a gap in r²SCAN is usually too narrow, so it needn't be nearer the real one than the gap without."], "values": {"r²SCAN_gap_without_the_coupling_eV": 1.18, "r²SCAN_gap_with_the_coupling_eV": 1.05, "valence_top_at": "zone-boundary point k = (0, 0.5, 0)", "conduction_bottom_at": "zone-boundary point k = (0.5, 0, −0.5)", "valence_spin_splitting_meV": 0, "valence_spin_splitting_coefficient_α_eV_Å": 0, "conduction_spin_splitting_meV": 0, "conduction_spin_splitting_coefficient_α_eV_Å": 0}, "structure": {"cell": {"a": 4.123, "b": 7.91, "c": 5.481, "beta": 97}, "sites": [["Tl", "1a", 0, 0, 0], ["La", "2l", 0.5, 0.256, 0.5], ["Np", "1b", 0, 0.5, 0], ["O", "2m", 0.3874, 0, 0.255], ["O", "2n", 0.4269, 0.5, 0.221], ["O", "4o", 0.0555, 0.2987, 0.7696]], "relaxed_in": "r²SCAN", "starting_structure": "a calculated one from the Alexandria database"}, "ground_state": {"method": "r²SCAN", "program": "dft", "energy_above_hull_meV_per_atom": 61, "magnetic_order": "none"}, "notes_on_the_results": {"notes": ["Without the coupling, neither edge is a threefold level that lies clear of the other bands, so no split-off energy is given."]}, "run_times": {"this_property": ["r²SCAN+SOC single point with band energies (12 atoms, 60 k-points, with a search for the band edges over many further k-points): 4.0 min on 16 vCPUs (Intel Xeon)."]}}